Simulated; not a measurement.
{"formula": "CuMg2InSe4", "space_group": "Cm", "property": "effective masses", "method": {"name": "r²SCAN+rVV10 without spin–orbit coupling or phonons, as the bare bands' conductivity masses, averaged over each edge's carriers at 300 K", "program": "The DFT code and BoltzTraP2 26.3.1"}, "notes": ["A carrier's mass is the harmonic mean over directions.", "The distance to the next band is the least at one k-point, among the states within 0.1 eV of the edge.", "Spin–orbit coupling on its heavy atoms can change the masses markedly.", "The remaining notes are on the crystal's structure and ground state.", "r²SCAN+rVV10 puts Cu's and Ag's filled d levels too high, so such a compound's gap is typically 0.6 to 1.1 eV too narrow, and can close."], "caution": "Some of these results are doubtful; see the notes after them.", "structure": {"cell": {"a": 15.263, "b": 4.158, "c": 7.186, "beta": 118.16}, "sites": [["Cu", "2a", 0, 0, 0], ["Mg", "2a", 0.247, 0, 0.587], ["Mg", "2a", 0.743, 0, 0.0988], ["In", "2a", 0.4896, 0, 0.5177], ["Se", "2a", 0.1809, 0, 0.194], ["Se", "2a", 0.4372, 0, 0.809], ["Se", "2a", 0.6842, 0, 0.6994], ["Se", "2a", 0.9367, 0, 0.2609]], "relaxed_in": "r²SCAN+rVV10", "starting_structure": "a calculated one, made by putting other elements into a structure from the Materials Project or the Crystallography Open Database and relaxing it with the learned potential PET-OMat"}, "values": {"electron_mass_mₑ": 0.12, "electron_masses_by_direction_mₑ": {"along b": 0.1, "at 8° from c": 0.11, "at 8° from the normal to the bc plane": 0.21}, "electron_density_of_states_mass_mₑ": 0.12, "effective_density_of_conduction_states_at_300_K_per_cm3": 1e+18, "conduction_bottom_at": "Γ", "distance_to_the_next_conduction_band_eV": 1.9, "hole_mass_mₑ": 0.88, "hole_masses_by_direction_mₑ": {"along b": 0.33, "along c": 2.8, "normal to the bc plane": 44}, "hole_density_of_states_mass_mₑ": 2.7, "effective_density_of_valence_states_at_300_K_per_cm3": 1.1e+20, "valence_top_at": "Γ", "distance_to_the_next_valence_band_eV": 0.04}, "ground_state": {"method": "r²SCAN+rVV10", "program": "dft", "energy_above_hull_meV_per_atom": 45, "magnetic_order": "none"}, "notes_on_the_results": {"notes": ["The gap of these bands, 0.25 eV, is well under HSE06's with spin–orbit coupling, 1.01, so a light band's mass is probably too light."], "on_the_method": {"known_error": "These bands' gap is far from HSE06's, which our tests don't cover, and a light band's mass can then be off by a factor of two or more."}}, "run_times": {"this_property": ["r²SCAN+rVV10 single point with band energies, 6 runs (8 atoms, 135 k-points): from 9 s (bands at 96 k-points) to 16 s (bands at 320 k-points) on 16 vCPUs (AMD EPYC), summing to 80 s.", "BoltzTraP2, band interpolation and Boltzmann transport (8 atoms, 4 bands, 603 irreducible k-points): 27 s on 4 vCPUs (AMD EPYC).", "Together these used 23 vCPU-minutes."]}}